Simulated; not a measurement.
{"material": "amorphous SiO₂/largely crystalline HfO₂ with an oxide layer of 50% Ce and 50% Ge", "family": "dipole layers between amorphous silica and largely crystalline hafnia", "design": {"dopant": "Ge", "codopant": "Ce", "share": 50}, "added_cations_1e14_per_cm2": {"Ce": 3.63, "Ge": 3.63}, "method": "Learned potentials made this structure. NEP89 quenched the two films, and PET-MAD relaxed them, and then, with every mass set to 25 u, melted the middle of the stack at 5000 K, held it at 3200 K for 4.5 ps, cooled it to 1400 K in 9 ps and then to 100 K, and relaxed it. r²SCAN at 500 eV (PAW, Γ point, dipole correction) then relaxed it for up to 12 steps, towards 0.12 eV/Å. Atoms tagged 0 stayed where the potentials put them, and those tagged 2 moved as one body. The undoped stacks' and crystalline oxides' values were calculated beforehand in the DFT code, with the same PAW files. A threshold shift is the vacuum step of a blank, which is the same stack with a layer of HfO₂, less this stack's.", "check_against_measurements": "This method missed its check: for six elements, differences between mean shifts were 0.32 V off, where 0.25 was allowed and predicting no change gives 0.44. That supports a large change's direction, and not its size. The other quantities are unchecked. No measured shift was compared for Ce. No measured shift was compared for Ge.", "limits": "There is no silicon channel, gate metal or fixed charge, and the layer was put at the interface by hand. The potentials have no explicit long-range electrostatics. PET-MAD's energies favour large dipoles more than r²SCAN's do, so it probably exaggerates differences between layers. The slab's free faces can set its gap. The melt's height is fixed by an assumed volume for each oxide, which the added thickness mostly repeats.", "note": "This is one small glass. Its step scatters from glass to glass by 0.6 to 1.2 V, depending on the layer, so only the mean of many is a prediction. A state's shares are as the DFT code divides it among the atoms, and another division would give other shares.", "zero_of_the_shifts": "The blank only adds HfO₂ to HfO₂, which should shift nothing, yet its vacuum step lies 0.26 ± 0.05 V from that of the stack with no layer, for an unknown cause. So the zero of these shifts is unsure by about that much, and those from the blank were mostly more negative than the measured ones.", "threshold_shift_of_all_cells_V": {"mean": -0.392, "standard_error": 0.061, "cells": 122, "mean_from_the_stack_with_no_layer": -0.126}, "r2SCAN": {"vacuum_step_hafnia_less_silica_eV": -0.926, "slab_gap_eV": 1.28, "highest_filled_state_shares": {"O": 0.95, "Si": 0.0, "Hf": 0.04, "Ge": 0.0, "Ce": 0.0}, "lowest_empty_state_shares": {"O": 0.04, "Si": 0.0, "Hf": 0.0, "Ge": 0.0, "Ce": 0.95}, "threshold_shift_V": -0.176, "largest_force_left_eV_per_angstrom": 0.101, "dopants": {"Ce": {"effective_coordination_number": 5.28, "oxygen_bond_angstrom": 2.251, "share_of_its_oxygens_on_Si": 0.35, "share_of_its_oxygens_on_Hf": 0.6}, "Ge": {"effective_coordination_number": 3.93, "oxygen_bond_angstrom": 1.764, "share_of_its_oxygens_on_Si": 0.31, "share_of_its_oxygens_on_Hf": 0.56}}, "Si_O_Si_bridges": 41, "oxygens_on_one_Si": 14, "O_O_bonds": 0}, "structure_from_the_learned_potentials": {"cell_angstrom": [10.5, 10.5, 29.0], "elements": "O Si O Si O O Si Si O Si O Si O O O O Si O O O O Si Si O O O Si O O O O O Si O O O O Si O O O O Si O O Si Si Si O O O Si O O Si O O O O O O Si Si O O O O O Si Si Si Si O O O O O Hf O Hf O Hf O O O O Hf O O O Hf O O O Hf Hf O O O O O Hf O O O Hf O O O O O Hf Hf Hf Hf Hf Hf O O Hf O O O O Hf Hf O Hf O O Hf O Hf O O O O Hf Hf Hf O O O O O O Ge Ge O Ce Ce O O O O Ge O O O O Ce O Ge O Ce O O O", "tags": "110001111000001110101000011001101010100010010100000011001001111111111100121211121111221212211211111221221222122112122122212212122222111122121211111111111111111111111111", "positions_angstrom": [[5.106, 6.146, 16.178], [5.493, 0.047, 10.589], [5.775, 4.204, 5.401], [0.482, 7.724, 6.044], [7.397, 4.171, 7.411], [2.563, 3.741, 9.825], [8.612, 6.497, 10.365], [4.141, 4.939, 16.724], [4.36, 9.493, 10.135], [7.151, 4.893, 5.964], [1.87, 5.605, 8.28], [2.647, 4.184, 8.29], [4.549, 8.046, 6.302], [10.038, 4.964, 7.276], [7.125, 2.626, 9.493], [5.189, 4.283, 9.782], [5.753, 5.802, 9.693], [0.224, 9.252, 5.5], [7.972, 7.813, 9.7], [6.677, 8.81, 7.415], [9.181, 4.09, 13.019], [1.114, 0.074, 5.952], [10.056, 5.0, 5.644], [2.691, 8.866, 8.205], [0.391, 0.531, 7.321], [2.011, 8.401, 10.715], [2.296, 3.966, 11.402], [0.072, 7.45, 7.62], [1.223, 1.496, 5.171], [9.924, 5.923, 9.632], [2.786, 10.391, 12.555], [8.544, 4.627, 5.14], [2.793, 9.442, 9.719], [0.797, 4.043, 5.164], [8.305, 1.299, 12.222], [3.434, 2.932, 5.455], [6.787, 10.161, 9.682], [5.918, 7.465, 6.933], [4.088, 4.281, 7.554], [10.306, 6.548, 5.162], [7.248, 4.255, 15.513], [8.363, 1.619, 7.506], [0.286, 5.98, 8.3], [3.337, 4.985, 12.066], [2.669, 10.062, 6.006], [5.825, 2.922, 10.412], [9.507, 0.617, 8.128], [7.537, 9.067, 8.761], [5.611, 6.534, 8.225], [2.092, 7.518, 5.992], [8.942, 9.605, 8.233], [4.738, 3.371, 6.358], [9.224, 9.442, 11.798], [9.614, 0.938, 9.765], [7.131, 2.637, 7.895], [1.788, 3.089, 7.418], [4.95, 1.554, 10.263], [5.706, 2.26, 7.128], [6.842, 6.506, 5.996], [2.485, 2.462, 11.977], [2.186, 0.432, 10.06], [9.475, 0.503, 11.357], [4.298, 6.281, 12.216], [4.873, 6.68, 10.73], [5.857, 10.43, 12.163], [0.957, 8.597, 13.515], [7.275, 5.559, 10.347], [5.524, 5.844, 13.149], [1.97, 0.967, 11.618], [10.224, 5.258, 12.686], [1.808, 2.898, 5.78], [3.081, 8.616, 6.64], [0.706, 7.782, 18.435], [2.022, 9.041, 23.856], [9.103, 0.417, 20.2], [5.522, 9.039, 23.852], [2.569, 7.691, 16.358], [0.381, 6.34, 19.74], [7.708, 2.705, 18.165], [3.772, 2.641, 23.418], [9.147, 5.153, 20.045], [1.612, 3.18, 17.6], [8.218, 1.107, 16.05], [3.53, 7.538, 12.895], [3.775, 4.111, 22.027], [7.274, 4.11, 22.036], [7.114, 6.615, 19.697], [2.03, 6.598, 23.8], [2.097, 5.384, 20.282], [0.271, 4.114, 22.04], [7.271, 2.637, 23.423], [2.651, 2.878, 19.273], [0.037, 2.675, 19.109], [9.021, 6.597, 23.808], [3.981, 4.293, 19.808], [9.071, 4.233, 18.165], [7.336, 5.431, 18.104], [7.744, 10.081, 18.26], [5.104, 2.553, 19.493], [2.025, 3.79, 23.848], [7.276, 1.385, 21.836], [3.694, 0.992, 19.184], [3.78, 6.639, 21.842], [0.264, 1.388, 21.842], [7.525, 9.785, 14.316], [5.524, 5.228, 22.324], [0.269, 9.359, 22.042], [7.275, 6.637, 21.845], [0.605, 4.998, 18.162], [3.77, 9.359, 22.035], [9.02, 3.788, 23.856], [6.553, 2.534, 16.34], [7.3, 6.228, 16.137], [3.773, 7.89, 23.429], [4.318, 7.86, 17.568], [0.272, 7.893, 23.436], [9.022, 5.229, 22.332], [10.27, 2.942, 16.636], [5.523, 1.345, 23.788], [7.272, 7.889, 23.432], [3.771, 1.384, 21.836], [8.901, 7.655, 19.553], [7.274, 9.357, 22.038], [5.523, 6.595, 23.802], [9.383, 8.8, 17.994], [0.27, 2.641, 23.426], [5.671, 5.242, 20.298], [5.523, 10.473, 22.319], [0.274, 6.64, 21.85], [9.02, 9.04, 23.86], [2.02, 10.476, 22.325], [5.519, 3.787, 23.849], [6.851, 9.892, 16.384], [0.543, 0.568, 15.26], [9.242, 6.46, 11.901], [3.873, 5.571, 18.228], [2.02, 1.349, 23.793], [9.02, 10.477, 22.326], [6.951, 1.114, 19.365], [2.025, 5.23, 22.326], [1.796, 0.408, 20.094], [9.018, 1.346, 23.799], [7.859, 8.132, 16.74], [2.518, 1.367, 17.307], [10.412, 0.165, 17.799], [5.403, 0.099, 20.123], [0.182, 1.175, 19.947], [2.302, 8.687, 12.444], [3.399, 9.564, 18.199], [0.81, 6.409, 16.167], [1.867, 9.846, 16.503], [5.814, 0.922, 17.436], [0.843, 4.626, 11.704], [6.154, 3.146, 11.95], [2.575, 4.565, 16.288], [9.902, 1.237, 16.372], [10.351, 8.424, 16.084], [5.188, 8.912, 16.187], [4.868, 3.518, 16.718], [7.915, 6.698, 14.296], [9.329, 8.304, 13.67], [0.261, 6.056, 13.978], [7.03, 0.641, 13.259], [5.789, 7.76, 18.891], [7.135, 4.491, 13.26], [6.35, 1.805, 14.409], [9.275, 5.67, 16.628], [0.403, 0.959, 11.974]]}, "structure_after_r2SCAN": {"cell_angstrom": [10.5, 10.5, 29.0], "elements": "O Si O Si O O Si Si O Si O Si O O O O Si O O O O Si Si O O O Si O O O O O Si O O O O Si O O O O Si O O Si Si Si O O O Si O O Si O O O O O O Si Si O O O O O Si Si Si Si O O O O O Hf O Hf O Hf O O O O Hf O O O Hf O O O Hf Hf O O O O O Hf O O O Hf O O O O O Hf Hf Hf Hf Hf Hf O O Hf O O O O Hf Hf O Hf O O Hf O Hf O O O O Hf Hf Hf O O O O O O Ge Ge O Ce Ce O O O O Ge O O O O Ce O Ge O Ce O O O", "tags": "110001111000001110101000011001101010100010010100000011001001111111111100121211121111221212211211111221221222122112122122212212122222111122121211111111111111111111111111", "positions_angstrom": [[5.267, 6.257, 15.955], [5.479, 0.065, 10.54], [5.775, 4.204, 5.401], [0.482, 7.724, 6.044], [7.397, 4.171, 7.411], [2.614, 3.725, 9.814], [8.606, 6.505, 10.341], [4.271, 5.08, 16.498], [4.358, 9.492, 10.119], [7.151, 4.893, 5.964], [1.87, 5.605, 8.28], [2.647, 4.184, 8.29], [4.549, 8.046, 6.302], [10.038, 4.964, 7.276], [7.127, 2.634, 9.492], [5.197, 4.29, 9.775], [5.75, 5.807, 9.687], [0.224, 9.252, 5.5], [7.947, 7.81, 9.691], [6.677, 8.81, 7.415], [9.223, 4.115, 12.858], [1.114, 0.074, 5.952], [10.056, 5.0, 5.644], [2.691, 8.866, 8.205], [0.391, 0.531, 7.321], [2.023, 8.4, 10.704], [2.332, 3.977, 11.38], [0.072, 7.45, 7.62], [1.223, 1.496, 5.171], [9.883, 5.894, 9.596], [2.803, 10.409, 12.545], [8.544, 4.627, 5.14], [2.791, 9.449, 9.708], [0.797, 4.043, 5.164], [8.309, 1.355, 12.124], [3.434, 2.932, 5.455], [6.788, 10.174, 9.662], [5.918, 7.465, 6.933], [4.088, 4.281, 7.554], [10.306, 6.548, 5.162], [7.362, 4.335, 15.362], [8.363, 1.619, 7.506], [0.286, 5.98, 8.3], [3.362, 4.997, 12.061], [2.669, 10.062, 6.006], [5.807, 2.912, 10.386], [9.507, 0.617, 8.128], [7.537, 9.067, 8.761], [5.611, 6.534, 8.225], [2.092, 7.518, 5.992], [8.942, 9.605, 8.233], [4.738, 3.371, 6.358], [9.261, 9.488, 11.735], [9.643, 0.975, 9.735], [7.131, 2.637, 7.895], [1.788, 3.089, 7.418], [4.928, 1.558, 10.174], [5.706, 2.26, 7.128], [6.842, 6.506, 5.996], [2.499, 2.481, 11.979], [2.189, 0.437, 10.059], [9.5, 0.55, 11.314], [4.322, 6.293, 12.192], [4.862, 6.695, 10.701], [5.834, 10.487, 12.114], [1.024, 8.582, 13.497], [7.268, 5.566, 10.37], [5.569, 5.848, 13.088], [1.984, 0.987, 11.612], [10.265, 5.294, 12.572], [1.808, 2.898, 5.78], [3.081, 8.616, 6.64], [0.897, 7.919, 18.21], [2.22, 9.169, 23.598], [9.311, 0.553, 19.948], [5.72, 9.167, 23.594], [2.728, 7.841, 16.12], [0.577, 6.453, 19.486], [7.906, 2.786, 17.978], [3.971, 2.77, 23.16], [9.34, 5.259, 19.795], [1.803, 3.286, 17.33], [8.344, 1.223, 15.859], [3.582, 7.562, 12.876], [3.973, 4.239, 21.769], [7.472, 4.238, 21.778], [7.31, 6.709, 19.455], [2.229, 6.726, 23.543], [2.28, 5.486, 20.026], [0.47, 4.242, 21.782], [7.47, 2.765, 23.165], [2.882, 2.993, 18.962], [0.26, 2.798, 18.851], [9.22, 6.725, 23.55], [4.169, 4.416, 19.566], [9.264, 4.327, 17.929], [7.505, 5.488, 17.892], [7.904, 10.187, 18.055], [5.33, 2.684, 19.316], [2.224, 3.918, 23.59], [7.474, 1.513, 21.579], [3.954, 1.123, 18.896], [3.979, 6.767, 21.584], [0.463, 1.516, 21.584], [7.607, 9.856, 14.165], [5.723, 5.356, 22.066], [0.468, 9.488, 21.784], [7.473, 6.766, 21.588], [0.798, 5.118, 17.896], [3.969, 9.487, 21.778], [9.218, 3.916, 23.598], [6.662, 2.64, 16.232], [7.424, 6.336, 15.982], [3.972, 8.018, 23.171], [4.454, 7.967, 17.365], [0.47, 8.021, 23.178], [9.22, 5.357, 22.074], [10.445, 3.049, 16.382], [5.722, 1.473, 23.53], [7.47, 8.018, 23.174], [3.969, 1.512, 21.578], [9.087, 7.746, 19.3], [7.472, 9.485, 21.78], [5.722, 6.723, 23.544], [9.537, 8.922, 17.77], [0.469, 2.769, 23.168], [5.843, 5.386, 20.038], [5.721, 10.601, 22.061], [0.472, 6.768, 21.592], [9.218, 9.169, 23.602], [2.219, 10.605, 22.067], [5.718, 3.915, 23.591], [6.954, 10.008, 16.22], [0.643, 0.639, 15.022], [9.294, 6.518, 11.838], [3.989, 5.737, 17.988], [2.219, 1.477, 23.535], [9.219, 10.605, 22.068], [7.178, 1.23, 19.215], [2.223, 5.358, 22.068], [2.009, 0.539, 19.82], [9.216, 1.474, 23.541], [8.024, 8.259, 16.473], [2.676, 1.476, 17.004], [10.581, 0.282, 17.567], [5.602, 0.204, 19.892], [0.402, 1.301, 19.699], [2.348, 8.697, 12.417], [3.574, 9.677, 17.97], [0.984, 6.513, 15.958], [2.018, 9.964, 16.271], [5.906, 1.032, 17.312], [0.888, 4.677, 11.588], [6.122, 3.097, 11.93], [2.725, 4.721, 16.01], [10.035, 1.348, 16.153], [10.487, 8.511, 15.909], [5.318, 9.016, 15.972], [4.975, 3.646, 16.59], [7.994, 6.73, 14.116], [9.361, 8.369, 13.609], [0.33, 6.064, 13.854], [7.036, 0.712, 13.158], [6.029, 7.844, 18.562], [7.177, 4.491, 13.142], [6.372, 1.816, 14.367], [9.424, 5.79, 16.42], [0.416, 1.0, 11.957]]}, "run_times": ["melt and quench of 2 cells with the learned potential PET-MAD, 64 runs (168 atoms): 2,917 to 5,629 s each on 4 vCPUs (AMD EPYC, Intel Xeon).", "r²SCAN relaxation, 128 runs (168 atoms): 474 to 12,619 s each on 16 vCPUs (AMD EPYC, Intel Xeon).", "HSE06 single point, 4 runs (168 atoms): 518 to 1,249 s each on 16 vCPUs (AMD EPYC, Intel Xeon)."]}